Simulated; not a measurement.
{"formula": "Li8GeO6", "space_group": "P6_3cm", "property": "electronic permittivity and Born charges", "method": {"name": "HSE06 perturbation theory, with the ions held, on the structure from r²SCAN", "program": "dft", "known_error": "In our tests of HSE06 on 19 crystals without moments, the electronic permittivity was typically 2% from the measured one, and at worst 35% too low."}, "notes": ["The indices and the reflectance, at normal incidence, hold well below the gap and above the vibrations, and the polarisability is by Clausius and Mossotti's relation. A single permittivity is a mean over directions, and the single index and the reflectance follow from the mean electronic permittivity. The principal indices are listed lowest first, and the birefringence is their spread.", "Tensors have x along a and y in the plane of a and b, and a Born tensor is that of the atom at its site's listed position, with a row for each direction of the field. An element's sites are numbered in the structure's order.", "The structure's stability wasn't tested in HSE06.", "The remaining notes are on the crystal's structure and ground state.", "The gap in r²SCAN is typically 20 to 30% too narrow, by our tests."], "caution": "The crystal's structure or ground state is in some doubt; see the notes after the results.", "structure": {"cell": {"a": 5.473, "c": 10.673}, "sites": [["Li", "4b", "1/3", "2/3", 0], ["Li", "6c", 0.3125, 0, 0.1399], ["Li", "6c", 0.3969, 0, 0.7793], ["Ge", "2a", 0, 0, 0.4108], ["O", "2a", 0, 0, 0.2427], ["O", "4b", "1/3", "2/3", 0.1911], ["O", "6c", 0.3065, 0, 0.9578]], "relaxed_in": "r²SCAN", "starting_structure": "a measured one from the Crystallography Open Database"}, "values": {"electronic_permittivity": 2.69, "refractive_index": 1.64, "principal_refractive_indices": [1.637, 1.637, 1.642], "birefringence": 0.005, "reflectance_below_the_gap": 0.059, "electronic_polarisability_Å3_per_formula_unit": 11.9, "electronic_permittivity_tensor": [[2.68, 0, 0], [0, 2.68, 0], [0, 0, 2.7]], "born_charges_e": [{"site": "Li1", "mean": 1.04, "tensor": [[1.03, -0.12, 0], [0.12, 1.03, 0], [0, 0, 1.05]]}, {"site": "Li2", "mean": 0.96, "tensor": [[0.92, 0, 0.07], [0, 0.94, 0], [-0.07, 0, 1.01]]}, {"site": "Li3", "mean": 0.92, "tensor": [[1.01, 0, -0.12], [0, 0.9, 0], [-0.1, 0, 0.86]]}, {"site": "Ge", "mean": 2.86, "tensor": [[2.85, 0, 0], [0, 2.85, 0], [0, 0, 2.89]]}, {"site": "O1", "mean": -1.79, "tensor": [[-1.59, 0, 0], [0, -1.59, 0], [0, 0, -2.18]]}, {"site": "O2", "mean": -1.82, "tensor": [[-1.87, 0.03, 0], [-0.03, -1.87, 0], [0, 0, -1.72]]}, {"site": "O3", "mean": -1.71, "tensor": [[-2.05, 0, -0.23], [0, -1.44, 0], [-0.24, 0, -1.65]]}]}, "ground_state": {"method": "r²SCAN", "program": "dft", "energy_above_hull_meV_per_atom": 4, "magnetic_order": "none"}, "notes_on_the_results": {"notes": ["The remaining notes are on the crystal's structure and ground state.", "Learned potentials relaxed some other structures of this formula and put them higher, and DFT didn't calculate them, so one may still be lower."]}, "run_times": {"this_property": ["HSE06 single point (30 atoms, 18 k-points): 16 s on 16 vCPUs (AMD EPYC).", "HSE06 DFPT permittivity and Born charges with their ground state (30 atoms, 18 k-points, further k-points of its own for the field's response): 63 s on 16 vCPUs (AMD EPYC).", "Together these used 21 vCPU-minutes."]}}